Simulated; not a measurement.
{"formula": "Ta2O5", "space_group": "C2/c", "property": "a dopant's or impurity's charge states, levels and formation energy", "of": {"defect": "interstitial Al"}, "series": ["Guests between the atoms in Ta2O5 (C2/c)", "Al between the atoms in different crystals"], "results": {"r²SCAN": {"method": {"name": "r²SCAN supercell at one k-point, searched from several starting structures in PBEsol, corrected for its size, and set against HSE06's band edges, with the energies of the states that are stable or nearly so from a larger supercell of 168 atoms", "program": "VASP 6.6.1 for the supercells and the alignment of the band edges, and our DFT code for the host's permittivities, gap in HSE06 and competing phases, with our own scripts for the search, the relaxations and the size correction", "known_error": "As it's run here, against 10 measured levels of interstitials (all in Si or Ge), this method was 0.08 eV off on average, or 7% of the gap (18% at worst), where guessing mid-gap is 27% off. Any that it didn't find in the gap (2) count as at its edge. That passed our mark. The tests of the method as it's run here weren't blind: the calculation, and our rules for which values count, were refined after results on those cases had been seen, though nothing was fitted to them. Formation energies were checked only for 8 interstitial 3d metals in Si, and were 0.43 eV (16%) from measured ones on average, and mostly too low.", "formation_energies": "They are VASP's, all raised by 0.02 eV, which is our DFT code's difference from it on single points at a charge of +3, each with its own elements. That is because VASP's PAW files here are lighter."}, "values": {"host_band_gap_in_HSE06_eV": 4.74, "stable_charges": [3, 2, 1], "further_charges_may_be_stable": true, "transition_levels": [{"charges": "+3/+2", "rests_on": "the carrier's orbital in the distorted cell without it, which avoids self-interaction", "above_valence_band_eV": 4.04, "below_conduction_band_eV": 0.71, "kind": "electron localised at the defect"}, {"charges": "+2/+1", "above_valence_band_eV": null, "below_conduction_band_eV": null}], "formation_energy_with_fermi_level_at_valence_band_top_eV": {"+3": -10.73, "+2": -6.69, "+1": null}, "formation_energy_with_fermi_level_in_mid_gap_eV": -3.62, "growth_for_these_energies": {"favours_the_defect": "most", "chemical_potentials_from_elements_at_0_K_eV": {"Al": -2.0}, "in_equilibrium_with": ["solid Al₂Ta₆O₁₁ from our own calculations", "solid AlTaO₄ from the Materials Project"]}, "unpaired_electrons": {"+3": 0, "+2": 1}, "capture_of_a_carrier": {"charge_before": 2, "captures": "hole", "zero_phonon_line_eV": 4.03, "relaxation_energy_eV": 0.81, "mean_phonon_energy_meV": 83, "huang_rhys_factor": 9.8, "classical_barrier_to_nonradiative_capture_eV": 3.21, "emission_peak_if_radiative_eV": 3.23, "emission_width_at_300_K_eV": 0.64}}, "bader_charges": {"method": "Bader's partition of r²SCAN's density in our DFT code, on VASP's structures and spins, in units of e. They are usually much smaller than formal charges.", "by_the_cell's_charge": {"+3": {"guest": 2.6, "nearest_neighbours": [{"element": "O", "count": 6, "mean_charge": -1.37, "in_the_perfect_crystal": -1.19}]}}}, "second_code": {"method": "Our DFT code repeated the stable states in r²SCAN as single points on VASP's structures and spins, with its own PAW files and its own energies of the elements. It then searched each for a lower electronic state, with the spin free and the atoms held. The structures, the band edges, any change in a larger supercell and any hydrogen-like estimate are taken from the first calculation, so those aren't checked. For a localised carrier only the closed shell at its structure was repeated, since its energy is taken from that.", "levels_above_valence_band": {"(+3/+2)": {"VASP_eV": 4.04, "dft_eV": 4.05, "difference_as_percent_of_the_gap": 0.3}}, "formation_energy_from_the_elements_in_mid_gap": {"VASP_eV": -5.64, "dft_eV": -5.62, "difference_as_percent": 0.3}, "search_by_charge": {"+3": "It found no state more than 0.05 eV lower."}}}, "HSE06": {"method": {"name": "HSE06 supercell at one k-point, with the atoms relaxed from where r²SCAN left them after a search in PBEsol, and corrected for its size, with r²SCAN's changes of energy in a larger supercell of 168 atoms", "program": "Our DFT code, after the semilocal runs in VASP 6.6.1, with our own scripts for the search, the relaxations and the size correction", "known_error": "As it's run here, against 9 measured levels of interstitials (all in Si or Ge), this method was 0.13 eV off on average, or 12% of the gap (28% at worst), where guessing mid-gap is 26% off. Any that it didn't find in the gap (2) count as at its edge. That missed our pass mark, since it lacked over a fifth of the levels. It gave no value for 1 more. The tests of the method as it's run here weren't blind: the calculation, and our rules for which values count, were refined after results on those cases had been seen, though nothing was fitted to them."}, "values": {"host_band_gap_eV": 4.75, "stable_charges": null, "transition_levels": [{"charges": "+3/+2", "above_valence_band_eV": 4.24, "below_conduction_band_eV": 0.51}, {"charges": "+2/+1", "above_valence_band_eV": null, "below_conduction_band_eV": null}, {"charges": "+1/0", "above_valence_band_eV": null, "below_conduction_band_eV": null}], "capture_of_a_carrier": {"charge_before": 2, "captures": "hole", "zero_phonon_line_eV": 4.24, "relaxation_energy_eV": 0.88, "mean_phonon_energy_meV": 84, "huang_rhys_factor": 10.5, "classical_barrier_to_nonradiative_capture_eV": 3.2, "emission_peak_if_radiative_eV": 3.36, "emission_width_at_300_K_eV": 0.67}}}, "DD-RSH-CAM": {"method": {"name": "DD-RSH-CAM supercell at one k-point, with the atoms relaxed from where r²SCAN left them after a search in PBEsol, and corrected for its size, with r²SCAN's changes of energy in a larger supercell of 168 atoms", "program": "Our DFT code, after the semilocal runs in VASP 6.6.1, with our own scripts for the search, the relaxations and the size correction", "known_error": "As it's run here, against 9 measured levels of interstitials (all in Si or Ge), this method was 0.23 eV off on average, or 20% of the gap (54% at worst), and mostly too high, where guessing mid-gap is 26% off. Any that it didn't find in the gap (2) count as at its edge. That missed our pass mark, since it lacked over a fifth of the levels. It gave no value for 1 more. The tests of the method as it's run here weren't blind: the calculation, and our rules for which values count, were refined after results on those cases had been seen, though nothing was fitted to them."}, "values": {"host_band_gap_eV": 5.64, "stable_charges": null, "transition_levels": [{"charges": "+3/+2", "above_valence_band_eV": 4.82, "below_conduction_band_eV": 0.83}, {"charges": "+2/+1", "above_valence_band_eV": null, "below_conduction_band_eV": null}, {"charges": "+1/0", "above_valence_band_eV": null, "below_conduction_band_eV": null}], "capture_of_a_carrier": {"charge_before": 2, "captures": "hole", "zero_phonon_line_eV": 4.82, "relaxation_energy_eV": 1.04, "mean_phonon_energy_meV": 87, "huang_rhys_factor": 12.0, "classical_barrier_to_nonradiative_capture_eV": 3.44, "emission_peak_if_radiative_eV": 3.78, "emission_width_at_300_K_eV": 0.73}}}}, "agreement": "This defect has no settled list of stable charges in HSE06 or DD-RSH-CAM, so the functionals aren't compared on those, or on whether it has donor or acceptor levels. The one level that can be compared is (+3/+2): r²SCAN, HSE06 and DD-RSH-CAM put it 85%, 89% and 85% of the way up their gaps, and differ by 4% of the gap. Levels that aren't settled in r²SCAN, HSE06 and DD-RSH-CAM are left out of this comparison, and may differ more. These results aren't independent: the hybrids start from r²SCAN's structures and spins, or from each other's, and try no other charge, and r²SCAN takes HSE06's band edges.", "formation_energy_from_the_elements_in_mid_gap": {"about": "The guest comes from its element at 0 K, and any atom that it replaces returns to its own, so no compound limits their chemical potentials. The Fermi level is in the middle of HSE06's gap, and each method has its own lowest charge there. The elements have r²SCAN's structures and magnetic orders in each method, but for weak moments and moves worth under 0.05 eV, and any change that r²SCAN found in a larger supercell is added in each. Unless it's noted otherwise, the r²SCAN and rev-vdW-DF2 values are VASP's, shifted by our DFT code's difference from it on single points in r²SCAN. The HSE06 value comes from the same code and supercells as its levels, with no dispersion forces. The rev-vdW-DF2 value comes from single points in VASP on r²SCAN's structures and spins, at each charge within 0.5 eV of the lowest in r²SCAN. HSE06's and rev-vdW-DF2's formation energies haven't been checked against measurements.", "r²SCAN": {"program": "VASP, shifted towards our DFT code", "charge": 3, "energy_eV": -5.62}, "HSE06": {"program": "our DFT code", "charge": 3, "energy_eV": -5.66, "by_charge_with_fermi_level_at_valence_band_top_eV": {"+3": -12.79, "+2": -8.54}}, "rev-vdW-DF2": {"program": "VASP, shifted towards our DFT code", "charge": 3, "energy_eV": -5.25}, "agreement": {"on_the_sign": "they agree", "spread_eV": 0.41, "spread_as_percent_of_the_mean_size": 7}}, "explaining_quantities": {"about": "These are for the first supercell, and the charges that came out stable, except those whose energy is only an estimate. Each functional relaxes from the last one's structure, and stops once it's predicted to gain under 8 meV more (16 in r²SCAN, after its first step), so distances may be a few hundredths of an Å off its own minimum, or still the last one's. One k-point can split bonds that should be equal, by as much as 6% for a soft centre in a narrow gap, and so a splitting of that size doesn't show a real distortion. A guest's move off its site may be false too. Orbitals are Kohn–Sham ones at the supercell's one k-point, which misses the band edges, and count from that functional's own valence-band top with no correction for the cell's charge, so they aren't transition levels. The nearest atoms needn't all be bonded.", "host_band_edges_on_r²SCAN's_structure_with_the_mean_potentials_aligned": {"r²SCAN": {"valence_band_top_eV": 0.0, "conduction_band_bottom_eV": 3.63}, "HSE06": {"valence_band_top_eV": -0.72, "conduction_band_bottom_eV": 4.02}}, "host_static_permittivity_in_r²SCAN_principal_values": [20.1, 29.1, 47.3], "r²SCAN": {"moments_and_shares": "within VASP's atomic spheres", "by_charge": {"+3": {"nearest_atoms_Å": {"O": [1.83, 1.84, 1.86, 1.9, 2.01, 2.05]}, "largest_move_of_a_host_atom_Å": 0.28, "the_cell's_moment_μB": 0, "highest_filled_orbital": {"eV": -0.16, "percent_on_the_guest": 0}, "lowest_empty_orbital": {"eV": 3.72, "percent_on_the_guest": 0}}, "+2": {"nearest_atoms_Å": {"O": [1.83, 1.85, 1.85, 1.9, 1.95, 2.1]}, "largest_move_of_a_host_atom_Å": 0.29, "percent_of_the_trapped_carrier_on_the_guest": 1}}}, "HSE06": {"moments_and_shares": "Hirshfeld's and Voronoi's, in our DFT code", "by_charge": {"+3": {"is_settled": false, "nearest_atoms_Å": {"O": [1.85, 1.86, 1.88, 1.89, 1.99, 2.06]}, "largest_move_of_a_host_atom_Å": 0.27, "the_cell's_moment_μB": 0, "highest_filled_orbital": {"eV": -0.17, "percent_on_the_guest": 0}, "lowest_empty_orbital": {"eV": 4.85, "percent_on_the_guest": 0}}, "+2": {"is_settled": false, "nearest_atoms_Å": {"O": [1.84, 1.86, 1.87, 1.89, 1.94, 2.1]}, "largest_move_of_a_host_atom_Å": 0.29, "the_cell's_moment_μB": 1, "moment_on_the_guest_μB": 0.01, "highest_filled_orbital": {"eV": 3.85, "percent_on_the_guest": 1}, "lowest_empty_orbital": {"eV": 4.85, "percent_on_the_guest": 0}}}}, "DD-RSH-CAM": {"moments_and_shares": "Hirshfeld's and Voronoi's, in our DFT code", "by_charge": {"+3": {"is_settled": false, "nearest_atoms_Å": {"O": [1.84, 1.84, 1.87, 1.87, 1.97, 2.05]}, "largest_move_of_a_host_atom_Å": 0.28, "the_cell's_moment_μB": 0, "highest_filled_orbital": {"eV": -0.18, "percent_on_the_guest": 0}, "lowest_empty_orbital": {"eV": 5.75, "percent_on_the_guest": 0}}, "+2": {"is_settled": false, "nearest_atoms_Å": {"O": [1.83, 1.85, 1.85, 1.88, 1.92, 2.1]}, "largest_move_of_a_host_atom_Å": 0.32, "the_cell's_moment_μB": 1, "moment_on_the_guest_μB": 0.01, "highest_filled_orbital": {"eV": 3.95, "percent_on_the_guest": 1}, "lowest_empty_orbital": {"eV": 5.74, "percent_on_the_guest": 0}}}}}, "structure": {"host": {"relaxed_in": "r²SCAN", "relaxed_by": "our DFT code", "cell": {"a": 12.823, "b": 4.867, "c": 5.535, "beta": 103.8}, "sites": [["Ta", "8f", 0.1403, 0.2463, 0.2657], ["O", "4e", 0, 0.1033, 0.25], ["O", "8f", 0.1103, 0.4453, 0.9752], ["O", "8f", 0.2049, 0.0705, 0.6276]], "starting_structure": "a calculated one from the Open Quantum Materials Database"}, "defect_in_r²SCAN": {"supercell_vectors_Å": [[6.411, -7.301, 0.028], [-7.755, -2.434, 5.341], [-5.068, -7.301, -5.397]], "the_16_nearest_atoms_from_the_guest_by_charge_Å": {"+3": [["O", 0.35, -0.77, 1.63], ["O", -0.61, 1.64, 0.57], ["O", -1.61, -0.78, -0.52], ["O", 1.03, -1.4, -0.79], ["O", 0.0, 0.63, -1.9], ["O", 1.87, 0.86, -0.02], ["Ta", 1.89, 0.05, -2.12], ["Ta", 1.16, -2.58, 0.7], ["Ta", -1.85, 0.04, -2.32], ["Ta", 1.2, 2.65, 0.73], ["O", -0.66, -3.1, 0.61], ["Ta", 0.47, 0.09, 3.35], ["O", 1.45, 1.65, 2.64], ["Ta", -2.41, 2.45, 0.47], ["Ta", -2.46, -2.42, 0.5], ["O", -2.46, -1.43, 2.06]], "+2": [["O", -1.59, -0.77, -0.48], ["O", 0.36, -0.75, 1.65], ["O", -0.6, 1.65, 0.59], ["O", 1.06, -1.39, -0.76], ["O", 0.05, 0.67, -1.84], ["O", 1.91, 0.87, 0.02], ["Ta", 1.89, 0.08, -2.09], ["Ta", 1.17, -2.55, 0.74], ["Ta", -1.85, 0.11, -2.3], ["Ta", 1.21, 2.65, 0.76], ["O", -0.65, -3.1, 0.63], ["Ta", 0.46, 0.08, 3.39], ["Ta", -2.43, -2.37, 0.51], ["O", 1.45, 1.66, 2.67], ["Ta", -2.4, 2.47, 0.49], ["O", -2.45, -1.42, 2.09]]}}}, "notes": {"on all the methods": ["Charges from +3 to +1 were calculated, in a supercell of 70 atoms whose images lie 9.7 Å apart. There, at one mean-value k-point, away from Γ, VASP relaxed 33 defect structures with PBEsol, and then, with r²SCAN, the best at each charge that the defect held. A relaxation stops, often at its first step in the second functional, once it is predicted to gain under 4 meV more in the first or 8 meV in the second (16 after its first step), and that gain is counted. One that runs out of steps may have up to 50 meV left. The size correction (after Kumagai and Oba) uses a static permittivity of 20 to 47 by axis. Of the structures in PBEsol, 12 began from random places, at a charge of +3. Where PBEsol left other forms near the best there, the lowest few were relaxed in r²SCAN too. Last, one in PBEsol began from the best structure of a nearby charge. That stage found no clearly lower state that is counted.", "Only its likeliest places and some random ones were calculated, so a lower one may have been missed.", "A guest that takes a host atom's site, and leaves that atom between the others, can count as this defect too, but the search often misses such forms. The values aren't compared with those of the two as separate defects, which may cost less.", "Only the nearest neighbours are listed, so longer bonds may be left out.", "Every value leaves out spin–orbit coupling, which in r²SCAN narrows the host's gap by 0.03 eV (1%).", "The host was relaxed with its symmetry kept. On a coarser k-mesh that both codes took, VASP's gap with the supercell's PAW files differs from our DFT code's in HSE06 by −0.093 eV (−2.0%), and in DD-RSH-CAM by −0.162 eV (−2.9%). The conduction-band bottom is set by our DFT code's gap, so depths below it from VASP's cells would change by as much against VASP's own.", "DD-RSH-CAM's share of exact exchange comes from the electronic permittivity in r²SCAN, and wasn't made self-consistent. Fitted to the screening in the random-phase approximation on r²SCAN's bands, its inverse range is 1.43 Å⁻¹.", "The search can still miss a lower structure. In 91 settled defects of a random sample, twelve further random starting structures at each charge that they held lowered the least energy at some Fermi level by over 0.1 eV in 11, in r²SCAN's first supercell. The median of those falls was 0.4 eV (17% of the gap), and the largest 1.9 eV. Counting unstable charges too, 27 of 424 states fell by over 0.1 eV. This record's values include no such further random structures.", "To scale any error here, 0.1 eV is 2.1% of this crystal's gap in HSE06. The tests and other runs of ours that the methods' notes cite mostly used earlier builds of the programs."], "on r²SCAN": ["Aligned by the mean electrostatic potential, HSE06's valence-band top lies 0.72 eV below r²SCAN's, and its conduction-band bottom 0.39 eV above r²SCAN's, whose gap is 3.63 eV with the supercell's settings. Unless it is said below, a deep level stays put while those edges move, so its depth changes by that edge's shift.", "With r²SCAN, VASP also relaxed the states that are stable or nearly so in a larger supercell, of 168 atoms whose images lie 12.8 Å apart, and corrected them likewise. That changed their energies by +0.13 eV at +3 and 0.00 eV at +2 with the electron trapped. The results include those changes, while the structures are the first cell's. Any other charge takes the change of the nearest one that was repeated without a trapped carrier. Counting from the valence-band top, the first cell alone gave (+3/+2) at 4.17 eV; (+2/+1) not settled; (+1/0) not settled. A still larger cell might move (+3/+2) and the formation energy by up to as much again, either way.", "At the level (+3/+2) the electron is localised on a single Ta (one with 6 O neighbours). Its energy is taken from the orbital that it fills, in the distorted cell with that orbital empty, since r²SCAN would spread it out, and moves with the conduction-band bottom from r²SCAN to HSE06. The level (+2/+1) isn't given: a further electron may well be held like the one before it, but this method can't show how deeply. It isn't known whether the defect can turn negative.", "At a charge of +3, it has 6 O at 1.83 to 2.05 Å. At a charge of +2 the defect has the localised electron. 66% of its orbital is on one Ta. The Ta's 6 bonds to O, of 1.96 to 2.04 Å, change by between −0.01 and +0.09 Å.", "From its element at 0 K, whatever else that would form, it costs 2.00 eV less.", "At a charge of +2 the defect can capture a hole from the valence-band top, which frees 4.03 eV. The atoms then move, by 1.7 amu^½ Å in mass-weighted distance, and give 0.81 eV to phonons, so the emission peaks at 3.23 eV. That relaxation includes its change of −0.01 eV from the first supercell to the larger one in r²SCAN, since that cell changed the two charges' energies unequally. Of the first supercell's 0.82 eV, 0.36 eV is the correction for the cell's size, mostly for the ions' polarisation beyond it. The motion and its forces are only those within the cell. By the forces that set off that motion, the phonons' mean energy is 83 meV, and so the Huang–Rhys factor is 9.8. That makes the band 0.61 eV wide at half its height in the cold, and 0.64 eV at 300 K. The two states' parabolas cross 3.2 eV up, which is the classical barrier to capture without light. Any error in HSE06's gap passes into these energies. Stiff modes rule the phonons' mean energy, so the Huang–Rhys factor is a lower bound. The hole is taken from its band's edge, though by this method it first traps itself in this crystal, by 0.50 eV, which would lower the zero-phonon line by as much. In our tests of an earlier version of this method in GaN, emission peaks were 0.15 to 0.9 eV too low, or 4 to 26% of its gap.", "Whether a charge more negative than +1 is stable isn't known, since that turns on an energy that this method can't give.", "These numbers aren't settled, and are only for information. With the Fermi level at the valence-band top, the formation energy came out at −2.06 eV or less at a charge of +1 and 2.65 eV or less at 0. A bound isn't a run's energy, but that of the next charge with a weakly bound carrier added.", "O₂ is taken as no richer than at 1000 K and 1 bar, and all else is at 0 K. With the Fermi level less than 3.58 eV above the valence-band top its energy is below zero, so it would form until it had pushed the Fermi level back.", "In such a compound of Ta, HSE06's gap may be too wide as well as too narrow, and the levels' depths err with it. The edges' error also passes into the formation energies of charged states, and of those with a shallow or localised carrier.", "The chemical potentials rest on energies at 0 K in r²SCAN, by our DFT code, of the elements, the host and any competing phases, each relaxed within its symmetry and searched for lower magnetic states in small cells. Those phases were picked from lists of known and predicted crystals by earlier calculations and learned potentials' estimates, so one may have been missed. Unmeasured cells that seem to be only the host with a little of the guest weren't counted.", "The potentials depend on a compound of which our lists have no measured structure. If it isn't really so stable, the defect would usually cost less."], "on HSE06": ["Our DFT code then relaxed the perfect cell and three of the defect's structures in HSE06, on the same lattice. The perfect cell's atoms moved by up to 0.04 Å, which gained 0.10 eV, and the defect's structures were given the same moves beforehand. The valence-band top and the gap of 4.75 eV are HSE06's by our DFT code for the crystal's own cell, whose atoms were relaxed likewise, but on a k-mesh and with its symmetry kept. That widened the gap by 0.01 eV.", "At each structure's end our DFT code searched for a lower electronic state, with the net spin free. The atoms were held in that search, so it can miss a state that is lower only once they have moved. For the states that count it found none more than 0.03 eV lower.", "With r²SCAN, VASP also relaxed the states that are stable or nearly so in a larger supercell, of 168 atoms whose images lie 12.8 Å apart, and corrected them likewise. That changed their energies by +0.13 eV at +3 and 0.00 eV at +2. HSE06 wasn't run in that cell, and its energies at those charges are given the same changes. A still larger cell might move a level by up to as much again, either way. Any other charge takes the change of the nearest one that was repeated without a trapped carrier. Where its own electron is spread and not trapped, that state takes the change of the one without it.", "As the Fermi level rises through the gap, the defect's charge seems to go from +3 to +2, then +1, then 0. (+3/+2) lies 4.24 eV above the valence-band top and 0.51 eV below the conduction-band bottom. (+2/+1) isn't settled: at a charge of +1, a further electron may well be held like the one before it, but this method can't show by how much. (+1/0) isn't settled: at a charge of +1, a further electron may well be held like the one before it, but this method can't show by how much. It isn't known whether the defect can turn negative.", "Counting from the valence-band top, the study from r²SCAN's energies, in HSE06's gap of 4.74 eV on r²SCAN's structure, has (+3/+2) at 4.03 eV; (+2/+1) not settled; (+1/0) not settled. That study's energy at a charge of +2 isn't plain r²SCAN's, whose self-interaction tends to spread a carrier. The trapped electron's energy is taken from its orbital, as calculated in the same structure without that carrier. Not all of that study's levels are settled.", "At a charge of +3, it has 6 O at 1.85 to 2.06 Å. At a charge of +2, with one unpaired electron and 63% of the atoms' spin on one Ta, it has 6 O at 1.84 to 2.10 Å.", "At a charge of +1 it can rearrange, but the best such structure that was found misses being stable by 0.78 eV where it comes nearest: it has 6 O at 1.81 to 1.98 Å.", "The defect's own relaxation in HSE06 gained 0.02 eV at +3, 0.02 eV at +2 and 0.13 eV at +1. With self-interaction taken out, the study in r²SCAN traps an electron 0.71 eV from the conduction-band bottom, at a charge of +2. Methods can differ by half an eV or more on such a carrier, even on one structure.", "At a charge of +2 the defect can capture a hole from the valence-band top, which frees 4.24 eV. The atoms then move, by 1.8 amu^½ Å in mass-weighted distance, and give 0.88 eV to phonons, so the emission peaks at 3.36 eV. Of that relaxation, 0.31 eV is the correction for the cell's size, mostly for the ions' polarisation beyond it. The motion and its forces are only those within the cell. By the forces that set off that motion, the phonons' mean energy is 84 meV, and so the Huang–Rhys factor is 10. That makes the band 0.64 eV wide at half its height in the cold, and 0.67 eV at 300 K. The two states' parabolas cross 3.2 eV up, which is the classical barrier to capture without light. Any error in HSE06's gap passes into these energies. Stiff modes rule the phonons' mean energy, so the Huang–Rhys factor is a lower bound. This hybrid's light, as it's calculated here, wasn't checked against measurement.", "These further numbers aren't settled. By HSE06's own states, at +3, +2 and +1, (+2/+1) lies 0.67 eV inside the conduction band.", "In such a compound of Ta, HSE06's gap may be too wide as well as too narrow, and the levels' depths err with it."], "on DD-RSH-CAM": ["Our DFT code then relaxed the perfect cell and three of the defect's structures in DD-RSH-CAM, on the same lattice. The perfect cell's atoms moved by up to 0.07 Å, which gained 0.39 eV, and the defect's structures were given the same moves beforehand. The valence-band top and the gap of 5.64 eV are DD-RSH-CAM's by our DFT code for the crystal's own cell, whose atoms were relaxed likewise, but on a k-mesh and with its symmetry kept. That widened the gap by 0.02 eV. DD-RSH-CAM's share of exact exchange falls from 100% at short range to 19% at long range, which is the inverse of the crystal's electronic permittivity, and is half way between at 0.3 Å. Where a band edge is made of d levels whose shell isn't full, DD-RSH-CAM's gap can be far too wide: by 1 to 3 eV in the monoxides from MnO to NiO (Liu et al., 2020, J. Phys.: Condens. Matter 32, 015502). In our tests it is 0.7 eV too wide in TiO₂, whose shell is empty, and in LiCoO₂, whose cobalt has no moment, it is 6.5 eV where HSE06 gives 4.2.", "At each structure's end our DFT code searched for a lower electronic state, with the net spin free. The atoms were held in that search, so it can miss a state that is lower only once they have moved. For the states that count it found none more than 0.03 eV lower.", "With r²SCAN, VASP also relaxed the states that are stable or nearly so in a larger supercell, of 168 atoms whose images lie 12.8 Å apart, and corrected them likewise. That changed their energies by +0.13 eV at +3 and 0.00 eV at +2. DD-RSH-CAM wasn't run in that cell, and its energies at those charges are given the same changes. A still larger cell might move a level by up to as much again, either way. Any other charge takes the change of the nearest one that was repeated without a trapped carrier. Where its own electron is spread and not trapped, that state takes the change of the one without it.", "As the Fermi level rises through the gap, the defect's charge seems to go from +3 to +2, then +1, then 0. (+3/+2) lies 4.82 eV above the valence-band top and 0.83 eV below the conduction-band bottom. (+2/+1) isn't settled: at a charge of +1, a further electron may well be held like the one before it, but this method can't show by how much. (+1/0) isn't settled: at a charge of +1, a further electron may well be held like the one before it, but this method can't show by how much. It isn't known whether the defect can turn negative.", "Counting from the valence-band top, the study from r²SCAN's energies, in HSE06's gap of 4.7 eV, has (+3/+2) at 4.03 eV; (+2/+1) not settled; (+1/0) not settled. That puts (+3/+2) 0.71 eV below HSE06's conduction-band bottom. That study's energy at a charge of +2 isn't plain r²SCAN's, whose self-interaction tends to spread a carrier. The trapped electron's energy is taken from its orbital, as calculated in the same structure without that carrier. Not all of that study's levels are settled.", "At a charge of +3, it has 6 O at 1.84 to 2.05 Å. At a charge of +2, with one unpaired electron and 70% of the atoms' spin on one Ta, it has 6 O at 1.83 to 2.10 Å.", "At a charge of +1 it can rearrange, but the best such structure that was found misses being stable by 0.44 eV where it comes nearest: it has 6 O at 1.79 to 1.98 Å.", "The defect's own relaxation in DD-RSH-CAM gained 0.08 eV at +3, 0.10 eV at +2 and 0.18 eV at +1. With self-interaction taken out, the study in r²SCAN traps an electron 0.71 eV from the conduction-band bottom, at a charge of +2. Methods can differ by half an eV or more on such a carrier, even on one structure.", "At a charge of +2 the defect can capture a hole from the valence-band top, which frees 4.82 eV. The atoms then move, by 1.8 amu^½ Å in mass-weighted distance, and give 1.04 eV to phonons, so the emission peaks at 3.78 eV. Of that relaxation, 0.35 eV is the correction for the cell's size, mostly for the ions' polarisation beyond it. The motion and its forces are only those within the cell. By the forces that set off that motion, the phonons' mean energy is 87 meV, and so the Huang–Rhys factor is 12. That makes the band 0.71 eV wide at half its height in the cold, and 0.73 eV at 300 K. The two states' parabolas cross 3.4 eV up, which is the classical barrier to capture without light. Any error in DD-RSH-CAM's gap passes into these energies. Stiff modes rule the phonons' mean energy, so the Huang–Rhys factor is a lower bound. This hybrid's light, as it's calculated here, wasn't checked against measurement.", "These further numbers aren't settled. By DD-RSH-CAM's own states, at +3, +2 and +1, (+2/+1) lies 0.33 eV inside the conduction band."]}, "run_times": ["HSE06 single point, with a search for lower states, in our DFT code, 2 runs (70 to 71 atoms): 276 to 562 s each on 8 vCPUs (AMD EPYC, Intel Xeon).", "HSE06 relaxation, with a search for lower states, in our DFT code (70 atoms): 305 s on 8 vCPUs (AMD EPYC).", "HSE06 band edges of the host in our DFT code (14 atoms): 24 s on 16 vCPUs (AMD EPYC).", "HSE06 relaxation of the host's own cell in our DFT code (14 atoms): 191 s on 8 vCPUs (Intel Xeon).", "HSE06 band edges of the host in our DFT code (14 atoms): 157 s on 8 vCPUs (Intel Xeon).", "HSE06 relaxation, with a search for lower states, in our DFT code, 3 runs (71 atoms): 19 to 28 s each on one H200.", "DD-RSH-CAM single point, with a search for lower states, in our DFT code, 2 runs (70 to 71 atoms): 438 to 770 s each on 8 vCPUs (AMD EPYC).", "DD-RSH-CAM relaxation, with a search for lower states, in our DFT code, 4 runs (70 to 71 atoms): 640 to 9,118 s each on 8 vCPUs (AMD EPYC, Intel Xeon).", "DD-RSH-CAM band edges of the host in our DFT code (14 atoms): 86 s on 16 vCPUs (AMD EPYC).", "DD-RSH-CAM relaxation of the host's own cell in our DFT code (14 atoms): 487 s on 8 vCPUs (Intel Xeon).", "DD-RSH-CAM band edges of the host in our DFT code (14 atoms): 159 s on 8 vCPUs (AMD EPYC).", "HSE06 single point of a reference in our DFT code (1 atoms): 11 s on 8 vCPUs (AMD EPYC).", "r²SCAN single point, with a search for lower states, in our DFT code, 3 runs (70 to 71 atoms): 101 to 456 s each on 8 vCPUs (AMD EPYC, Intel Xeon).", "r²SCAN single point of a reference in our DFT code (1 atoms): 3 s on 8 vCPUs (AMD EPYC)."]}